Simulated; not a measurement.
{"property": "adsorption energy", "adsorbate": "HexSH", "adsorbate_name": "hexanethiol", "adsorbate_formula": "C6H14S", "surface": "amorphous SiO₂ with 4.1 OH per nm²", "series": ["Adsorption of H2S and the thiols, RSH, on amorphous SiO₂ with 4.1 OH per nm², changing the group R", "Adsorption of HexSH on hydroxylated amorphous oxides, changing the oxide", "Adsorption of HexSH on the metals, nitrides and oxides that meet in selective deposition, changing the surface", "Adsorption of HexSH on amorphous SiO₂, changing how the surface is ended"], "definition": "The energy of the slab with one adsorbate, less those of the relaxed clean slab and the free adsorbate, so that a negative one means binding. It has no zero-point, thermal or spin–orbit term.", "method": "Plane-wave PAW DFT, with a dipole correction and Gaussian smearing of 0.01 eV, extrapolated to none. r²SCAN+rVV10 relaxed the slabs at a cutoff of 570 eV with the Γ point. rev-vdW-DF2, RPBE-D3, HSE06-D3 and ωB97M-V are self-consistent single points on those structures, at 510 eV (570 for ωB97M-V). D3 is the dftd3 library's, with zero damping for RPBE and Becke–Johnson damping for HSE06. The free adsorbate is in a box, at Γ, relaxed from a conformer that the learned potential OrbMol chose. The DFT code's cutoffs are the middle of a smooth edge, and its single points have its search for lower electronic states. The slab's runs have no spin, and that with the adsorbate was tested for a magnetic state.", "slab": "The slab was cut from a glass that the learned potential PET-MAD-S 1.6 quenched from the melt, and that r²SCAN+rVV10 relaxed to zero stress. Its lower part is held, and the cut bonds there are capped with H or OH. That potential chose which silanols to condense, and annealed the top, and r²SCAN+rVV10 then chose among several forms. Its cell has 60 O, 29 Si and 12 H, and one adsorbate on one side, which is 0.69 per nm².", "search": "The learned potential PET-MAD with D3 and another learned potential proposed poses from 240 starts and 48 further moves. DFT took a few steps in 10 trials, and went on to relax 4. The search was for the whole molecule, and didn't look for its reactions, whose products may lie much lower. Starts were put in contact, so a barrier may lie between the gas and a structure here.", "known_errors": "Against 14 measured energies of small molecules on hydroxylated silica, r²SCAN+rVV10 failed our check. It missed them by 0.51 eV on average (95% of their mean), mostly binding too strongly, and changes between like cases by 0.30 eV (326%). The other methods' errors in the energies were 83% in rev-vdW-DF2, 78% in RPBE-D3, 101% in HSE06-D3 and 93% in ωB97M-V. All but one of those cases set a powder against the best site of a small patch of glass, which has deep hollows and strained Si. They leave out additions across a Si–O bond, by a rule made after the first results. On quartz, the one crystal, r²SCAN+rVV10's error was 5%. In 76 adsorptions of molecules on silicon and, less often, its oxide and nitride, mostly weak ones, the mean differences from our values corrected to CCSD(T) were 8% (0.05 eV) for r²SCAN+rVV10, 10% for rev-vdW-DF2, 12% for ωB97M-V, 15% for RPBE-D3 and 17% for HSE06-D3. In 70 random cases, two searches that were at least as thorough as this one differed by over 0.05 eV in five (by up to 1.2 eV, or about 50%), and in a sixth only one of them found a minimum with the molecule whole. So a lower structure is missed in a few per cent or more. In 25 cases, 1.3 to 2 times the area moved the energy by 0.02 eV on average (1%), and 0.19 at most. In 27 cases on nine crystalline faces, a slab half as thick again moved it by 0.01 eV on average (1%) and 0.08 at most, but on rutile TiO₂(110) the thickness moved it by up to 0.3 eV (12%). ", "notes": ["This is one patch of 1.5 nm² of one glass, whose sites differ from each other and from other patches'. It has strained small rings, and hollows about 5 Å deep.", "The energies here count from a higher, metastable form."], "adsorption_energy_eV": {"r²SCAN+rVV10": -1.05, "rev-vdW-DF2": -0.99, "RPBE-D3": -0.98, "HSE06-D3": -1.17, "ωB97M-V": -1.06}, "agreement": "The 5 functionals agree on the sign. They span 0.19 eV, or 18% of r²SCAN+rVV10's value.", "log10_of_the_desorption_rate_per_s": {"about": "Only an estimate, which takes the binding energy for the barrier. Its prefactor of 1e16 per second is assumed, and could be off by two or three powers of ten. Each 0.1 eV of error in the energy is about another, and r²SCAN+rVV10 mostly binds too strongly, so the true rate is probably higher, and may lie outside the range. A reaction may come first.", "150 °C": {"r²SCAN+rVV10": 3, "range_over_the_functionals": [2, 4]}, "300 °C": {"r²SCAN+rVV10": 7, "range_over_the_functionals": [6, 7]}}, "in_r²SCAN+rVV10": {"geometry": {"about": "A bond here is a distance within 0.4 Å of the sum of two covalent radii, or 0.3 Å with H.", "binding": "No atom of it is within bonding distance of the surface. It accepts 2 hydrogen bonds.", "hydrogen_bonds_ang": [{"surface O–H···S": 2.22}, {"surface O–H···S": 2.34}], "height_of_its_lowest_C_over_the_outermost_O_ang": -0.92, "its_most_changed_bonds_free_and_adsorbed_ang": {"S–C": [[1.823, 1.834]]}, "largest_move_in_the_slab_but_for_H_ang": {"O": 0.29}, "shortest_distance_to_its_periodic_images_ang": 5.11}, "parts_of_the_energy_eV": {"straining_the_slab": 0.16, "straining_the_adsorbate": 0.04, "between_its_periodic_images_without_the_slab": 0.0, "joining_the_two_in_those_shapes": -1.25}, "rVV10's_term_within_the_whole_eV": -0.53, "bader_charges_e": {"net_on_the_adsorbate's_atoms": 0.1, "at_its_closest_bonds_before_and_after": {"surface H (which had bonds to 1 O)": [0.61, 0.62], "adsorbate S (which had bonds to 1 C and 1 H)": [0.0, -0.08]}}, "dipole_of_the_free_adsorbate_debye": 1.62, "shift_of_the_vacuum_level_on_adsorption_eV": 0.15, "other_relaxed_structures": [{"binding": "No atom of it is within bonding distance of the surface. It donates 1 hydrogen bond and accepts 1 hydrogen bond.", "energy_from_the_same_zero_eV": -0.93}], "structure": {"about": "In Å, from the slab's nearest atom, with z along the outward normal.", "cell_ang": [[12.048, 0.0, 0.0], [-0.184, 12.041, 0.0], [0.0, 0.0, 35.0]], "adsorbate": ["C 4.82 6.66 1.75", "C 4.19 5.93 0.58", "C 4.50 4.43 0.57", "C 3.96 3.75 -0.69", "C 4.15 2.24 -0.73", "C 3.28 1.45 0.23", "S 1.48 1.65 -0.09", "H 4.58 7.73 1.72", "H 5.90 6.56 1.74", "H 4.45 6.26 2.70", "H 4.55 6.36 -0.36", "H 3.11 6.07 0.59", "H 5.58 4.28 0.63", "H 4.06 3.98 1.47", "H 4.45 4.20 -1.56", "H 2.90 3.99 -0.79", "H 5.19 2.00 -0.46", "H 3.99 1.87 -1.74", "H 3.50 0.39 0.18", "H 3.40 1.78 1.27", "H 1.54 1.49 -1.43"], "nearest_atoms_of_the_slab": ["H 0.00 0.00 0.00", "H 0.02 3.47 0.00", "O 7.49 1.48 0.20", "O 2.09 0.66 -3.75", "O 2.12 5.94 -2.30", "H 7.76 2.42 0.07", "O 1.86 3.31 -3.35", "O 7.29 6.12 -0.60", "H 7.20 7.06 -0.83", "Si 7.53 0.57 -1.11", "O 6.35 -0.53 -1.00", "O 2.41 8.26 -1.11", "O 7.25 1.48 -2.46", "Si 1.44 2.05 -4.32", "Si 1.33 4.86 -3.24", "O 0.32 6.48 -0.55", "Si 1.31 7.20 -1.62", "O -1.16 0.54 -2.54", "O 4.71 9.41 -1.03", "O 8.54 3.82 -0.36", "O -0.83 -0.50 -0.10", "O 4.27 5.76 -4.39", "O 4.11 8.00 -3.13", "O -0.75 4.05 -0.12", "Si 3.51 9.02 -2.03", "O -0.17 2.01 -4.40", "Si 2.15 -0.98 -3.83", "Si 8.42 5.18 -1.25"]}}, "orbital_levels_from_the_vacuum_eV": {"about": "A thin slab's edges differ from a thick crystal's, and may be those of either face. An empty level within 1.2 eV of the vacuum is left out.", "r²SCAN+rVV10": {"clean_slab_over_the_whole_zone": {"highest_filled": -8.15, "lowest_empty": -1.94}, "free_adsorbate": {"highest_filled": -5.74}, "with_the_adsorbate_on_the_mesh": {"highest_filled": -7.13, "lowest_empty": -2.05, "shares_of_those_on_the_adsorbate": [0.83, 0.07]}}, "HSE06": {"clean_slab_over_the_whole_zone": {"highest_filled": -9.09, "lowest_empty": -1.75}, "free_adsorbate": {"highest_filled": -6.36}, "with_the_adsorbate_on_the_mesh": {"highest_filled": -7.71, "lowest_empty": -1.82, "shares_of_those_on_the_adsorbate": [0.84, 0.05]}}}, "runs_below": "They are those on the slab with its adsorbate, and any that ran out of memory. The references' had like inputs, and are left out with their warnings. The first steps were stopped after six on purpose, which the DFT code can call a failure.", "run_times": ["run in the DFT code that needed more memory, 3 runs: 40 to 98 s each on 8 vCPUs (AMD EPYC).", "relaxations with a learned potential, and not DFT (122 atoms): 31 s on one shared H100.", "search for poses with the learned potential PET-MAD-S 1.6.0 and D3 (122 atoms): 1,996 s on 16 vCPUs (AMD EPYC).", "r²SCAN+rVV10 first steps from several poses in the DFT code, 3 runs (122 atoms): 228 to 545 s each on 8 vCPUs (AMD EPYC).", "r²SCAN+rVV10 relaxation, 4 runs (122 atoms): 245 to 278 s each on 8 vCPUs (AMD EPYC).", "r²SCAN+rVV10 single point, 2 runs (122 atoms): 58 to 109 s each on 16 vCPUs (AMD EPYC).", "rev-vdW-DF2 and RPBE single points (122 atoms): 55 s on 8 vCPUs (AMD EPYC).", "HSE06 single point (122 atoms): 18 s on one H100.", "ωB97M-V single point (122 atoms): 36 s on one H100."]}